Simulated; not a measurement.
{"formula": "Li2NiCo(PO4)2", "space_group": "P2_1/m", "property": "effective masses", "method": {"name": "r²SCAN+U without spin–orbit coupling or phonons, as the bare bands' conductivity masses, averaged over each edge's carriers at 300 K", "program": "The DFT code and BoltzTraP2 26.3.1"}, "notes": ["A carrier's mass is the harmonic mean over directions.", "The distance to the next band is the least at one k-point, among the states within 0.1 eV of the edge.", "The moments are held in their order, which a real crystal may have lost at 300 K. Another order, even of nearly the same energy, can halve or double a heavy mass.", "Values are capped at 50 mₑ. A heavier mass is only rough, and the interpolation's noise can make it far too light.", "These masses can depend strongly on the U, and with the same U two codes differed by a quarter in one of our tests. Real carriers in such a crystal may hop as small polarons, which are left out.", "Coordinates of k are in the reciprocal axes of the conventional cell.", "The remaining notes are on the crystal's structure and ground state.", "In our tests on oxides, the gap in r²SCAN with a U missed measured ones by 0.5 eV on average, and was about as often too wide as too narrow.", "r²SCAN+U can choose the wrong magnetic order, or give one to a crystal that really has none."], "caution": "Some of these results are doubtful; see the notes after them.", "structure": {"cell": {"a": 4.69, "b": 5.89, "c": 10.107, "beta": 89.94}, "sites": [["Li", "2a", 0, 0, 0], ["Li", "2d", 0.5, 0, 0.5], ["Ni", "2e", 0.0184, 0.25, 0.2777], ["Co", "2e", 0.4811, 0.25, 0.7778], ["P", "2e", 0.5845, 0.25, 0.0968], ["P", "2e", 0.9177, 0.25, 0.5917], ["O", "2e", 0.2415, 0.25, 0.596], ["O", "2e", 0.2597, 0.25, 0.1007], ["O", "2e", 0.7048, 0.25, 0.9549], ["O", "2e", 0.7951, 0.25, 0.4501], ["O", "4f", 0.2217, 0.5426, 0.337], ["O", "4f", 0.2755, 0.5433, 0.832]], "relaxed_in": "r²SCAN+U (U = 2.4 eV on Ni and 2.3 eV on Co)", "starting_structure": "a calculated one from the Materials Project"}, "values": {"electron_mass_mₑ": 30, "electron_masses_by_direction_mₑ": {"along b": 11, "at 9° from the normal to the bc plane": "over 50", "at 9° from c": "over 50"}, "electron_density_of_states_mass_mₑ": 20, "effective_density_of_conduction_states_at_300_K_per_cm3": 2.2e+21, "conduction_bottom_at": "zone-boundary point k = (0, 0, 0.5)", "distance_to_the_next_conduction_band_of_its_spin_eV": 0.0, "hole_mass_mₑ": 4.9, "hole_masses_by_direction_mₑ": {"along b": 2.6, "along a": 4.5, "along c": "over 50"}, "hole_density_of_states_mass_mₑ": 5.7, "effective_density_of_valence_states_at_300_K_per_cm3": 3.5e+20, "valence_top_at": "zone-boundary point k = (0, 0, 0.5)", "distance_to_the_next_valence_band_of_its_spin_eV": 0.4}, "ground_state": {"method": "r²SCAN+U", "program": "dft", "energy_above_hull_meV_per_atom": 0, "magnetic_order": "antiferromagnetic"}, "notes_on_the_results": {"notes": ["Electrons, whose edge lies at the zone-boundary point k = (0, 0, 0.5): 10.6 mₑ along b, 370 at 9° from the normal to the bc plane and 620 at 9° from c, with a harmonic mean of 30.3. Their density-of-states mass, with all bands and valleys, is 19.8 mₑ. At the edge's own wavevector, the next band of its spin lies 0.32 eV higher. Among the states within 0.1 eV of the edge, that vertical distance falls to zero.", "Holes, whose edge lies at the zone-boundary point k = (0, 0, 0.5): 2.57 mₑ along b, 4.48 along a and 6700 along c, with a harmonic mean of 4.90. Their density-of-states mass, with all bands and valleys, is 5.74 mₑ. At the edge's own wavevector, the next band of its spin lies 0.54 eV lower. Among the states within 0.1 eV of the edge, that vertical distance falls to about 0.40 eV.", "HSE06 puts the conduction bottom at zone-boundary point k = (0.5, 0.5, 0), so the electrons' masses may differ from these.", "HSE06 puts the valence top at Γ, so the holes' masses may differ from these."], "on_the_method": {"known_error": "We have no test on magnets or on bands as narrow as its electrons' and holes', whose masses depend strongly on the functional and the U, and whose real carriers often hop as small polarons."}}, "run_times": {"this_property": ["r²SCAN+U single point with band energies, 5 runs (28 atoms, 128 k-points, spin-polarised): from 47 s (bands at 1 k-point) to 4.6 min (bands at 286 k-points) on 16 vCPUs (Intel Xeon), summing to 14 min.", "BoltzTraP2, band interpolation and Boltzmann transport (28 atoms, 10 bands, 315 irreducible k-points): 5 s on 4 vCPUs (AMD EPYC).", "Together these used 3.7 vCPU-hours."]}}